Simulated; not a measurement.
{"formula": "SrAl2O4", "space_group": "P2_1", "property": "relaxed structure and ground state", "method": {"name": "r²SCAN", "program": "dft", "in_general": "The crystal is relaxed with density functional theory in a plane-wave PAW code, using r²SCAN, a meta-GGA functional, with spin. DFT starts from a learned potential's guess (PET-MAD or PET-OMat) where that lies near the starting structure, and from the starting structure too where the guess goes far. A few collinear magnetic orders are tried wherever a moment survives, and the relaxation keeps the starting symmetry unless such an order lowers it. All this is at 0 K, for perfectly ordered crystals, without zero-point energy, spin–orbit coupling, a Hubbard U or long-range dispersion forces."}, "values": {"volume_Å3_per_atom": 13.69, "density_g_per_cm3": 3.56, "formation_energy_eV_per_atom": -3.323, "cohesive_energy_eV_per_atom": 6.23, "band_gap_eV": 4.92, "least_direct_gap_eV": 5.01, "magnetic_order": "none"}, "structure": {"cell": {"a": 5.164, "b": 8.808, "c": 8.445, "beta": 93.5}, "sites": [["Sr", "2a", 0.199, 0, 0.0303], ["Sr", "2a", 0.2516, 0.9929, 0.4898], ["Al", "2a", 0.2, 0.323, 0.32], ["Al", "2a", 0.2222, 0.3247, 0.7082], ["Al", "2a", 0.2713, 0.6547, 0.2], ["Al", "2a", 0.2883, 0.662, 0.8099], ["O", "2a", 0.0623, 0.1985, 0.8287], ["O", "2a", 0.0979, 0.8276, 0.7941], ["O", "2a", 0.1016, 0.5093, 0.7322], ["O", "2a", 0.1181, 0.275, 0.5131], ["O", "2a", 0.3439, 0.5027, 0.3282], ["O", "2a", 0.3541, 0.6064, 0.0082], ["O", "2a", 0.4083, 0.1769, 0.2687], ["O", "2a", 0.4369, 0.8218, 0.2639]], "relaxed_in": "r²SCAN", "starting_structure": "a measured one from the Crystallography Open Database", "before_relaxation": {"space_group": "P2_1", "cell": {"a": 5.163, "b": 8.816, "c": 8.447, "beta": 93.42}, "sites": [["Sr", "2a", 0.202, 0, 0.0292], ["Sr", "2a", 0.2507, 0.9929, 0.4905], ["Al", "2a", 0.2025, 0.3222, 0.3191], ["Al", "2a", 0.2236, 0.3244, 0.7087], ["Al", "2a", 0.2713, 0.6535, 0.2003], ["Al", "2a", 0.2842, 0.6615, 0.8105], ["O", "2a", 0.064, 0.1959, 0.826], ["O", "2a", 0.094, 0.8239, 0.794], ["O", "2a", 0.102, 0.5089, 0.735], ["O", "2a", 0.124, 0.2739, 0.513], ["O", "2a", 0.345, 0.4999, 0.327], ["O", "2a", 0.349, 0.6049, 0.01], ["O", "2a", 0.411, 0.1769, 0.264], ["O", "2a", 0.436, 0.8189, 0.265]]}}, "measured": ["Measured at an unlisted temperature: a = 5.163 Å, b = 8.816 Å, c = 8.447 Å and β = 93.42° (Zeitschrift für anorganische und allgemeine Chemie, 1981; COD 2002284). The relaxed volume is 0.1% smaller. In the measured cell, the relaxed fractional coordinates put every atom within 0.05 Å of its measured place."], "notes_on_the_results": {"notes": ["Relaxed SrAl₂O₄: space group P2_1, 28 atoms in the primitive cell, 13.69 Å³ per atom, 3.56 g/cm³", "Neighbours: Sr1 has 8 O at 2.51 to 3.24 Å and 4 Al at 3.23 to 3.37 Å [2 more O at 3.57 to 3.63 Å]. Sr2 has 7 O (6 at 2.52 to 2.71 and 1 at 3.10 Å) [2 more O at 3.52 to 3.57 Å]. Al1, Al2, Al3 and Al4 have 4 O at 1.74 to 1.77 Å [AlO₄ tetrahedron, angles 102 to 115°]. O1, O2 and O6 have 2 Al at 1.75 to 1.77 Å (119 to 140° apart) and 2 Sr (1 at 2.51 to 2.54 and 1 at 3.00 to 3.24 Å). O3, O4, O7 and O8 have 2 Al at 1.74 to 1.77 Å (121 to 137° apart) and 2 Sr at 2.54 to 2.75 Å. O5 has 2 Al at 1.75 Å (126° apart) and 1 Sr at 2.52 Å. The shortest Al–Al distance is 3.04 Å and Sr–Sr 3.87 Å.", "Formation energy: −3.323 eV per atom, from fcc Sr (space group Fm-3m, ferromagnetic in r²SCAN, unlike the real metal; the moments lower it by about 8 meV per atom), fcc Al (space group Fm-3m) and O₂ molecules.", "Magnetism: no moments survive from a start with parallel spins.", "Band gap (r²SCAN): 4.92 eV, indirect, from the zone-boundary point k = (0.5, 0, 0) to Γ. The least direct gap is 5.01 eV, at Γ. Here k is in the reciprocal axes of the conventional cell."]}, "run_times": {"this_calculation": ["The learned potential PET-MAD, first guess at the structure, which DFT may not use (28 atoms): 14 s on 4 vCPUs (Intel Xeon).", "r²SCAN single point, 2 runs (28 atoms): 55 s (108 k-points) and 93 s (24 k-points, spin-polarised) on 4 vCPUs.", "r²SCAN relaxation (28 atoms, 24 k-points, 4 steps): 38 s on 4 vCPUs (Intel Xeon Platinum 8488C).", "r²SCAN single point with band energies, 2 runs (28 atoms, 24 k-points): 11 s (bands at 20 k-points) and 20 s (bands at 66 k-points) on 16 vCPUs (AMD EPYC).", "r²SCAN single point with band energies (28 atoms, 24 k-points, bands at 10 k-points): 28 s on 4 vCPUs (AMD EPYC).", "Together these used 23 vCPU-minutes."]}}